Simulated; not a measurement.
{"material": "amorphous Hf₁O₁.₇₁N₀.₁₉ on 4H-SiC", "family": "amorphous insulators on GaN and silicon carbide", "design": {"channel": "4H-SiC", "host": "Hf", "guest": null, "share": 0.2, "nitrogen": 0.1}, "what": "one periodic stack of amorphous Hf₁O₁.₇₁N₀.₁₉ and 4H-SiC(0001), with two interfaces", "formula": "Hf33C120H24N8O66Si120", "method": "Quenched from the melt with the learned potential PET-MAD, and partly relaxed in r²SCAN with the channel's inner planes held. The barriers use this stack's line-up, HSE06 edges for the channel, and dielectric-dependent PBE0 edges for the vibrating glass. The channel is two mirrored halves, whose backs are capped with hydrogen and face each other across a gap.", "check_against_measurements": {"summary": "Barriers for holes were compared with 18 photoemission values from three groups, mostly of simple oxides on GaN. A change of insulator within one group's values was 0.63 eV off, against 1.03 eV for predicting no change, but among the metal oxides alone it was hardly better than predicting no change. Barriers for electrons failed the same check (1.6 eV off, no better than no change), and oxynitrides, the interface's own dipole and the other properties are unchecked.", "properties": {"barrier for holes": {"bar": "missed, with an error in a change of 0.63 eV, where 0.5 was allowed and predicting no change gives 1.03", "least_change_taken_as_resolved": "0.65 eV"}}, "failed": {"barrier for electrons": "an error in a change of 1.63 eV, against a bar of 0.50 and 1.60 for predicting no change"}}, "known_limit": "Against 12 measured cases on GaN and SiC, ten of this method's conduction edges were within about 0.8 eV, as often high as low. MgO's was about 3 eV too low, and that of an oxide of Al and Ti 1.5 eV too high. So a change in the barrier for electrons between insulators was no better than predicting none.", "caveats": ["By our own rule, a cell is partly crystallised if its cations' strongest Bragg peak is over half a perfect crystal's. Glassy ones have 0.15 to 0.4 of it, and some lie between.", "The hybrid's gaps of these glasses can miss those of real films by about 2 eV either way. Silica's is 9.9 eV against a measured 8.9 (Afanas'ev and Stesmans, 2000), and MgO's barriers on GaN are 2.3 eV for holes and 0.1 for electrons, against a measured 1.2 and 2.8 (Supardan and colleagues, 2019)."], "against_photoemission": "This very pair wasn't compared. In the check's HfO₂ on 4H-SiC, the insulator's conduction edge over the channel's valence edge is 0.23 eV above one group's measured value, and the barrier for holes is 0.57 eV above one group's measured value. Nitrogen moves the valence edge, and this design may miss by another amount.", "quench_ps": 13.8, "partly_crystallised": false, "strongest_bragg_peak_of_the_cations": 0.403, "barriers_ev": {"electrons": 0.511, "holes": 1.648}, "r2scan_gap_at_one_k_point_ev": 2.712, "largest_force_left_ev_angstrom": 0.051, "structure_from_learned_potential": {"lattice_angstrom": [[9.228, 5.328, 0.0], [-9.228, 5.328, 0.0], [0.0, 0.0, 43.77]], "sites_fractional": [["Si", 0.9966, 0.4968, 0.6266], ["Si", 0.162, 0.8271, 0.6273], ["Si", 0.999, 0.9957, 0.6263], ["Si", 0.1635, 0.3274, 0.6258], ["Si", 0.3324, 0.6618, 0.6238], ["Si", 0.3326, 0.167, 0.6276], ["Si", 0.5021, 0.5027, 0.6246], ["Si", 0.665, 0.8321, 0.6263], ["Si", 0.4926, 0.9926, 0.6288], ["Si", 0.6639, 0.3261, 0.6275], ["Si", 0.8266, 0.6631, 0.6264], ["Si", 0.8314, 0.1618, 0.6265], ["C", 0.1639, 0.6627, 0.612], ["C", 0.3287, 0.9967, 0.6132], ["C", 0.1654, 0.1635, 0.6118], ["C", 0.3305, 0.4946, 0.6111], ["C", 0.498, 0.8314, 0.612], ["C", 0.5006, 0.3326, 0.6127], ["C", 0.6656, 0.6674, 0.6106], ["C", 0.8329, 0.9975, 0.6122], ["C", 0.6624, 0.1597, 0.6129], ["C", 0.8297, 0.4954, 0.6127], ["C", 0.9975, 0.8283, 0.6123], ["C", 0.9982, 0.3313, 0.6123], ["Si", 0.1658, 0.6662, 0.5686], ["Si", 0.3324, 0.9994, 0.5694], ["Si", 0.1666, 0.166, 0.5687], ["Si", 0.3328, 0.4988, 0.5682], ["Si", 0.5, 0.8337, 0.5688], ["Si", 0.5004, 0.333, 0.5691], ["Si", 0.6668, 0.6671, 0.5682], ["Si", 0.8332, 0.9995, 0.5688], ["Si", 0.6654, 0.1651, 0.5693], ["Si", 0.8323, 0.4988, 0.5691], ["Si", 0.9999, 0.8327, 0.5689], ["Si", 0.9996, 0.3332, 0.5688], ["C", 0.1667, 0.5, 0.5543], ["C", 0.3333, 0.8333, 0.5543], ["C", 0.1667, 1.0, 0.5543], ["C", 0.3333, 0.3333, 0.5543], ["C", 0.5, 0.6667, 0.5543], ["C", 0.5, 0.1667, 0.5543], ["C", 0.6667, 0.5, 0.5543], ["C", 0.8333, 0.8333, 0.5543], ["C", 0.6667, 1.0, 0.5543], ["C", 0.8333, 0.3333, 0.5543], ["C", 0.0, 0.6667, 0.5543], ["C", 0.0, 0.1667, 0.5543], ["Si", 0.1667, 0.5, 0.5111], ["Si", 0.3333, 0.8333, 0.5111], ["Si", 0.1667, 1.0, 0.5111], ["Si", 0.3333, 0.3333, 0.5111], ["Si", 0.5, 0.6667, 0.5111], ["Si", 0.5, 0.1667, 0.5111], ["Si", 0.6667, 0.5, 0.5111], ["Si", 0.8333, 0.8333, 0.5111], ["Si", 0.6667, 1.0, 0.5111], ["Si", 0.8333, 0.3333, 0.5111], ["Si", 0.0, 0.6667, 0.5111], ["Si", 0.0, 0.1667, 0.5111], ["C", 0.1667, 0.6667, 0.4966], ["C", 0.3333, 0.0, 0.4966], ["C", 0.1667, 0.1667, 0.4966], ["C", 0.3333, 0.5, 0.4966], ["C", 0.5, 0.8333, 0.4966], ["C", 0.5, 0.3333, 0.4966], ["C", 0.6667, 0.6667, 0.4966], ["C", 0.8333, 0.0, 0.4966], ["C", 0.6667, 0.1667, 0.4966], ["C", 0.8333, 0.5, 0.4966], ["C", 0.0, 0.8333, 0.4966], ["C", 0.0, 0.3333, 0.4966], ["Si", 0.1667, 0.6667, 0.4535], ["Si", 0.3333, 0.0, 0.4535], ["Si", 0.1667, 0.1667, 0.4535], ["Si", 0.3333, 0.5, 0.4535], ["Si", 0.5, 0.8333, 0.4535], ["Si", 0.5, 0.3333, 0.4535], ["Si", 0.6667, 0.6667, 0.4535], ["Si", 0.8333, 0.0, 0.4535], ["Si", 0.6667, 0.1667, 0.4535], ["Si", 0.8333, 0.5, 0.4535], ["Si", 0.0, 0.8333, 0.4535], ["Si", 0.0, 0.3333, 0.4535], ["C", 1.0, 0.5, 0.4393], ["C", 0.1667, 0.8333, 0.4393], ["C", 0.0, 0.0, 0.4393], ["C", 0.1667, 0.3333, 0.4393], ["C", 0.3333, 0.6667, 0.4393], ["C", 0.3333, 0.1667, 0.4393], ["C", 0.5, 0.5, 0.4393], ["C", 0.6667, 0.8333, 0.4393], ["C", 0.5, 1.0, 0.4393], ["C", 0.6667, 0.3333, 0.4393], ["C", 0.8333, 0.6667, 0.4393], ["C", 0.8333, 0.1667, 0.4393], ["Si", 1.0, 0.5, 0.396], ["Si", 0.1667, 0.8333, 0.396], ["Si", 0.0, 0.0, 0.396], ["Si", 0.1667, 0.3333, 0.396], ["Si", 0.3333, 0.6667, 0.396], ["Si", 0.3333, 0.1667, 0.396], ["Si", 0.5, 0.5, 0.396], ["Si", 0.6667, 0.8333, 0.396], ["Si", 0.5, 1.0, 0.396], ["Si", 0.6667, 0.3333, 0.396], ["Si", 0.8333, 0.6667, 0.396], ["Si", 0.8333, 0.1667, 0.396], ["C", 0.1667, 0.6667, 0.3816], ["C", 0.3333, 0.0, 0.3816], ["C", 0.1667, 0.1667, 0.3816], ["C", 0.3333, 0.5, 0.3816], ["C", 0.5, 0.8333, 0.3816], ["C", 0.5, 0.3333, 0.3816], ["C", 0.6667, 0.6667, 0.3816], ["C", 0.8333, 0.0, 0.3816], ["C", 0.6667, 0.1667, 0.3816], ["C", 0.8333, 0.5, 0.3816], ["C", 0.0, 0.8333, 0.3816], ["C", 0.0, 0.3333, 0.3816], ["H", 0.1667, 0.6667, 0.3571], ["H", 0.3333, 0.0, 0.3571], ["H", 0.1667, 0.1667, 0.3571], ["H", 0.3333, 0.5, 0.3571], ["H", 0.5, 0.8333, 0.3571], ["H", 0.5, 0.3333, 0.3571], ["H", 0.6667, 0.6667, 0.3571], ["H", 0.8333, 0.0, 0.3571], ["H", 0.6667, 0.1667, 0.3571], ["H", 0.8333, 0.5, 0.3571], ["H", 0.0, 0.8333, 0.3571], ["H", 0.0, 0.3333, 0.3571], ["Si", 0.0019, 0.51, 0.9987], ["Si", 0.1738, 0.8408, 0.0001], ["Si", 0.9966, 0.0058, 1.0], ["Si", 0.1673, 0.3397, 0.9998], ["Si", 0.3375, 0.6765, 0.999], ["Si", 0.3304, 0.1693, 0.9995], ["Si", 0.4997, 0.5013, 0.0002], ["Si", 0.6682, 0.8375, 0.0012], ["Si", 0.5053, 0.0067, 0.0015], ["Si", 0.6667, 0.3367, 0.0001], ["Si", 0.832, 0.6697, 0.0008], ["Si", 0.8321, 0.1743, 0.9991], ["C", 0.1693, 0.6724, 0.0142], ["C", 0.3364, 0.0057, 0.0143], ["C", 0.1647, 0.1704, 0.0143], ["C", 0.3345, 0.5062, 0.0132], ["C", 0.5026, 0.8385, 0.0149], ["C", 0.4987, 0.3341, 0.0142], ["C", 0.6667, 0.6689, 0.0148], ["C", 0.8334, 0.0066, 0.0145], ["C", 0.6681, 0.1727, 0.0152], ["C", 0.8332, 0.5038, 0.0142], ["C", 0.0019, 0.8382, 0.0127], ["C", 0.0008, 0.3408, 0.0129], ["Si", 0.1671, 0.6674, 0.0573], ["Si", 0.3338, 0.0009, 0.0576], ["Si", 0.1662, 0.1673, 0.0574], ["Si", 0.3334, 0.5012, 0.057], ["Si", 0.5003, 0.834, 0.0577], ["Si", 0.4996, 0.3331, 0.0574], ["Si", 0.6666, 0.6667, 0.0578], ["Si", 0.8336, 0.0017, 0.0576], ["Si", 0.667, 0.1677, 0.0579], ["Si", 0.8333, 0.5004, 0.0575], ["Si", 0.0004, 0.8342, 0.0572], ["Si", 0.0001, 0.3348, 0.0569], ["C", 0.1667, 0.5, 0.0718], ["C", 0.3333, 0.8333, 0.0718], ["C", 0.1667, 1.0, 0.0718], ["C", 0.3333, 0.3333, 0.0718], ["C", 0.5, 0.6667, 0.0718], ["C", 0.5, 0.1667, 0.0718], ["C", 0.6667, 0.5, 0.0718], ["C", 0.8333, 0.8333, 0.0718], ["C", 0.6667, 1.0, 0.0718], ["C", 0.8333, 0.3333, 0.0718], ["C", 0.0, 0.6667, 0.0718], ["C", 0.0, 0.1667, 0.0718], ["Si", 0.1667, 0.5, 0.1151], ["Si", 0.3333, 0.8333, 0.1151], ["Si", 0.1667, 1.0, 0.1151], ["Si", 0.3333, 0.3333, 0.1151], ["Si", 0.5, 0.6667, 0.1151], ["Si", 0.5, 0.1667, 0.1151], ["Si", 0.6667, 0.5, 0.1151], ["Si", 0.8333, 0.8333, 0.1151], ["Si", 0.6667, 1.0, 0.1151], ["Si", 0.8333, 0.3333, 0.1151], ["Si", 0.0, 0.6667, 0.1151], ["Si", 0.0, 0.1667, 0.1151], ["C", 0.1667, 0.6667, 0.1295], ["C", 0.3333, 0.0, 0.1295], ["C", 0.1667, 0.1667, 0.1295], ["C", 0.3333, 0.5, 0.1295], ["C", 0.5, 0.8333, 0.1295], ["C", 0.5, 0.3333, 0.1295], ["C", 0.6667, 0.6667, 0.1295], ["C", 0.8333, 0.0, 0.1295], ["C", 0.6667, 0.1667, 0.1295], ["C", 0.8333, 0.5, 0.1295], ["C", 0.0, 0.8333, 0.1295], ["C", 0.0, 0.3333, 0.1295], ["Si", 0.1667, 0.6667, 0.1726], ["Si", 0.3333, 0.0, 0.1726], ["Si", 0.1667, 0.1667, 0.1726], ["Si", 0.3333, 0.5, 0.1726], ["Si", 0.5, 0.8333, 0.1726], ["Si", 0.5, 0.3333, 0.1726], ["Si", 0.6667, 0.6667, 0.1726], ["Si", 0.8333, 0.0, 0.1726], ["Si", 0.6667, 0.1667, 0.1726], ["Si", 0.8333, 0.5, 0.1726], ["Si", 0.0, 0.8333, 0.1726], ["Si", 0.0, 0.3333, 0.1726], ["C", 1.0, 0.5, 0.1868], ["C", 0.1667, 0.8333, 0.1868], ["C", 0.0, 0.0, 0.1868], ["C", 0.1667, 0.3333, 0.1868], ["C", 0.3333, 0.6667, 0.1868], ["C", 0.3333, 0.1667, 0.1868], ["C", 0.5, 0.5, 0.1868], ["C", 0.6667, 0.8333, 0.1868], ["C", 0.5, 1.0, 0.1868], ["C", 0.6667, 0.3333, 0.1868], ["C", 0.8333, 0.6667, 0.1868], ["C", 0.8333, 0.1667, 0.1868], ["Si", 1.0, 0.5, 0.2301], ["Si", 0.1667, 0.8333, 0.2301], ["Si", 0.0, 0.0, 0.2301], ["Si", 0.1667, 0.3333, 0.2301], ["Si", 0.3333, 0.6667, 0.2301], ["Si", 0.3333, 0.1667, 0.2301], ["Si", 0.5, 0.5, 0.2301], ["Si", 0.6667, 0.8333, 0.2301], ["Si", 0.5, 1.0, 0.2301], ["Si", 0.6667, 0.3333, 0.2301], ["Si", 0.8333, 0.6667, 0.2301], ["Si", 0.8333, 0.1667, 0.2301], ["C", 0.1667, 0.6667, 0.2445], ["C", 0.3333, 0.0, 0.2445], ["C", 0.1667, 0.1667, 0.2445], ["C", 0.3333, 0.5, 0.2445], ["C", 0.5, 0.8333, 0.2445], ["C", 0.5, 0.3333, 0.2445], ["C", 0.6667, 0.6667, 0.2445], ["C", 0.8333, 0.0, 0.2445], ["C", 0.6667, 0.1667, 0.2445], ["C", 0.8333, 0.5, 0.2445], ["C", 0.0, 0.8333, 0.2445], ["C", 0.0, 0.3333, 0.2445], ["H", 0.1667, 0.6667, 0.269], ["H", 0.3333, 0.0, 0.269], ["H", 0.1667, 0.1667, 0.269], ["H", 0.3333, 0.5, 0.269], ["H", 0.5, 0.8333, 0.269], ["H", 0.5, 0.3333, 0.269], ["H", 0.6667, 0.6667, 0.269], ["H", 0.8333, 0.0, 0.269], ["H", 0.6667, 0.1667, 0.269], ["H", 0.8333, 0.5, 0.269], ["H", 0.0, 0.8333, 0.269], ["H", 0.0, 0.3333, 0.269], ["N", 0.6518, 0.6787, 0.9102], ["Hf", 0.7079, 0.3509, 0.7533], ["N", 0.7955, 0.8996, 0.8693], ["Hf", 0.8011, 0.8872, 0.9284], ["O", 0.5064, 0.5278, 0.6619], ["O", 0.2342, 0.0042, 0.7191], ["O", 0.6489, 0.1788, 0.7833], ["Hf", 0.168, 0.5331, 0.7553], ["N", 0.4681, 0.9766, 0.6681], ["O", 0.844, 0.1031, 0.7706], ["N", 0.3607, 0.5436, 0.7726], ["O", 0.0966, 0.0056, 0.8503], ["O", 0.2965, 0.6083, 0.7164], ["O", 0.5235, 0.6089, 0.8395], ["Hf", 0.9546, 0.6547, 0.6945], ["N", 0.8382, 0.6388, 0.8385], ["O", 0.4234, 0.9168, 0.7312], ["O", 0.3483, 0.7071, 0.9622], ["Hf", 0.7945, 0.4364, 0.87], ["O", 0.8337, 0.464, 0.7158], ["O", 0.1682, 0.3338, 0.9621], ["O", 0.7043, 0.118, 0.838], ["O", 0.2957, 0.2534, 0.9004], ["Hf", 0.4369, 0.2108, 0.878], ["O", 0.1229, 0.7432, 0.8446], ["O", 0.7107, 0.0086, 0.9136], ["Hf", 0.3715, 0.8604, 0.9328], ["O", 0.8301, 0.6684, 0.9619], ["O", 0.2486, 0.3057, 0.7216], ["Hf", 0.0167, 0.6996, 0.9351], ["O", 0.9875, 0.4961, 0.6654], ["O", 0.6905, 0.729, 0.7898], ["O", 0.699, 0.1849, 0.7211], ["O", 0.8647, 0.5798, 0.9039], ["O", 0.6047, 0.4387, 0.7786], ["O", 0.8592, 0.7376, 0.7235], ["O", 0.6086, 0.3511, 0.9046], ["Hf", 0.0733, 0.1993, 0.7596], ["Hf", 0.1576, 0.1108, 0.6943], ["O", 0.1502, 0.7969, 0.6658], ["O", 0.5134, 0.0147, 0.9635], ["Hf", 0.644, 0.5355, 0.8197], ["O", 0.0791, 0.3582, 0.7866], ["Hf", 0.1595, 0.18, 0.9375], ["O", 0.1844, 0.7472, 0.9065], ["O", 0.3325, 0.0092, 0.7894], ["O", 0.991, 0.2196, 0.8414], ["Hf", 0.9446, 0.8282, 0.8667], ["Hf", 0.6485, 0.0031, 0.7462], ["O", 0.9284, 0.4365, 0.8384], ["Hf", 0.4279, 0.4036, 0.7526], ["Hf", 0.3186, 0.7951, 0.692], ["O", 0.0099, 0.9963, 0.6636], ["Hf", 0.6697, 0.1807, 0.932], ["O", 0.3876, 0.0631, 0.845], ["O", 0.6689, 0.3382, 0.9619], ["O", 0.2723, 0.2398, 0.7781], ["O", 0.5183, 0.5487, 0.7174], ["Hf", 0.6882, 0.7091, 0.694], ["O", 0.9866, 0.0121, 0.9614], ["N", 0.892, 0.4523, 0.7797], ["Hf", 0.9978, 0.6324, 0.8072], ["O", 0.0233, 0.1769, 0.9006], ["O", 0.2252, 0.5036, 0.8679], ["O", 0.1683, 0.3244, 0.6639], ["O", 0.6036, 0.3598, 0.8468], ["O", 0.5362, 0.897, 0.7835], ["N", 0.3397, 0.1777, 0.6669], ["O", 0.0137, 0.7888, 0.7757], ["O", 0.6595, 0.3039, 0.6654], ["O", 0.0036, 0.5412, 0.9619], ["Hf", 0.1728, 0.2981, 0.8661], ["O", 0.0302, 0.0284, 0.7892], ["O", 0.9966, 0.0359, 0.7291], ["O", 0.6641, 0.8314, 0.6636], ["O", 0.1893, 0.8487, 0.9618], ["O", 0.8445, 0.1707, 0.6637], ["Hf", 0.8323, 0.1116, 0.8736], ["O", 0.197, 0.6954, 0.7834], ["Hf", 0.6561, 0.517, 0.9337], ["Hf", 0.8727, 0.8649, 0.7604], ["O", 0.3298, 0.6506, 0.6618], ["O", 0.4634, 0.0686, 0.9087], ["O", 0.4347, 0.8061, 0.8363], ["O", 0.9811, 0.8629, 0.9126], ["O", 0.3076, 0.1613, 0.9623], ["Hf", 0.2233, 0.8756, 0.7543], ["O", 0.8014, 0.2737, 0.8942], ["O", 0.1334, 0.7061, 0.7236], ["O", 0.815, 0.1813, 0.9624], ["O", 0.6787, 0.8378, 0.9645], ["N", 0.8151, 0.6627, 0.6651], ["Hf", 0.4907, 0.7042, 0.7992], ["O", 0.6992, 0.8594, 0.7311], ["O", 0.5084, 0.4928, 0.9632], ["O", 0.4349, 0.7842, 0.8968], ["Hf", 0.259, 0.7025, 0.8663], ["Hf", 0.3339, 0.4816, 0.6891], ["Hf", 0.5838, 0.7478, 0.8758], ["O", 0.0257, 0.3459, 0.7271], ["Hf", 0.5098, 0.0228, 0.816], ["O", 0.5102, 0.2812, 0.7302], ["Hf", 0.2245, 0.0937, 0.8136], ["Hf", 0.8822, 0.3177, 0.6948], ["O", 0.3183, 0.2728, 0.8414], ["Hf", 0.8752, 0.2741, 0.8048], ["Hf", 0.4912, 0.1591, 0.6916]]}, "structure_after_r2scan": {"lattice_angstrom": [[9.228, 5.328, 0.0], [-9.228, 5.328, 0.0], [0.0, 0.0, 43.77]], "sites_fractional": [["Si", 0.9969, 0.4954, 0.6264], ["Si", 0.1624, 0.826, 0.6267], ["Si", 0.9997, 0.9949, 0.6261], ["Si", 0.1641, 0.3261, 0.6257], ["Si", 0.3323, 0.6602, 0.6239], ["Si", 0.3336, 0.1658, 0.627], ["Si", 0.5021, 0.5013, 0.6247], ["Si", 0.6651, 0.8304, 0.6263], ["Si", 0.4932, 0.9913, 0.6284], ["Si", 0.6641, 0.3252, 0.6273], ["Si", 0.8275, 0.6622, 0.6263], ["Si", 0.8317, 0.1607, 0.6262], ["C", 0.1645, 0.6615, 0.6119], ["C", 0.3293, 0.9955, 0.6128], ["C", 0.1656, 0.1625, 0.6116], ["C", 0.3307, 0.4935, 0.6111], ["C", 0.4981, 0.8294, 0.612], ["C", 0.5013, 0.3322, 0.6124], ["C", 0.6658, 0.666, 0.6106], ["C", 0.833, 0.9961, 0.6122], ["C", 0.663, 0.159, 0.6127], ["C", 0.8303, 0.4947, 0.6127], ["C", 0.998, 0.8278, 0.6121], ["C", 0.9988, 0.3302, 0.6123], ["Si", 0.1659, 0.6658, 0.5686], ["Si", 0.3324, 0.9991, 0.5693], ["Si", 0.1666, 0.1659, 0.5687], ["Si", 0.3327, 0.4985, 0.5682], ["Si", 0.5001, 0.8333, 0.5688], ["Si", 0.5005, 0.3331, 0.569], ["Si", 0.6668, 0.6668, 0.5683], ["Si", 0.8331, 0.9991, 0.5689], ["Si", 0.6655, 0.1648, 0.5693], ["Si", 0.8324, 0.4987, 0.5691], ["Si", 0.9999, 0.8325, 0.5689], ["Si", 0.9998, 0.333, 0.5688], ["C", 0.1667, 0.5, 0.5543], ["C", 0.3333, 0.8333, 0.5543], ["C", 0.1667, 1.0, 0.5543], ["C", 0.3333, 0.3333, 0.5543], ["C", 0.5, 0.6667, 0.5543], ["C", 0.5, 0.1667, 0.5543], ["C", 0.6667, 0.5, 0.5543], ["C", 0.8333, 0.8333, 0.5543], ["C", 0.6667, 1.0, 0.5543], ["C", 0.8333, 0.3333, 0.5543], ["C", 0.0, 0.6667, 0.5543], ["C", 0.0, 0.1667, 0.5543], ["Si", 0.1667, 0.5, 0.5111], ["Si", 0.3333, 0.8333, 0.5111], ["Si", 0.1667, 1.0, 0.5111], ["Si", 0.3333, 0.3333, 0.5111], ["Si", 0.5, 0.6667, 0.5111], ["Si", 0.5, 0.1667, 0.5111], ["Si", 0.6667, 0.5, 0.5111], ["Si", 0.8333, 0.8333, 0.5111], ["Si", 0.6667, 1.0, 0.5111], ["Si", 0.8333, 0.3333, 0.5111], ["Si", 0.0, 0.6667, 0.5111], ["Si", 0.0, 0.1667, 0.5111], ["C", 0.1667, 0.6667, 0.4966], ["C", 0.3333, 0.0, 0.4966], ["C", 0.1667, 0.1667, 0.4966], ["C", 0.3333, 0.5, 0.4966], ["C", 0.5, 0.8333, 0.4966], ["C", 0.5, 0.3333, 0.4966], ["C", 0.6667, 0.6667, 0.4966], ["C", 0.8333, 0.0, 0.4966], ["C", 0.6667, 0.1667, 0.4966], ["C", 0.8333, 0.5, 0.4966], ["C", 0.0, 0.8333, 0.4966], ["C", 0.0, 0.3333, 0.4966], ["Si", 0.1667, 0.6667, 0.4535], ["Si", 0.3333, 0.0, 0.4535], ["Si", 0.1667, 0.1667, 0.4535], ["Si", 0.3333, 0.5, 0.4535], ["Si", 0.5, 0.8333, 0.4535], ["Si", 0.5, 0.3333, 0.4535], ["Si", 0.6667, 0.6667, 0.4535], ["Si", 0.8333, 0.0, 0.4535], ["Si", 0.6667, 0.1667, 0.4535], ["Si", 0.8333, 0.5, 0.4535], ["Si", 0.0, 0.8333, 0.4535], ["Si", 0.0, 0.3333, 0.4535], ["C", 1.0, 0.5, 0.4393], ["C", 0.1667, 0.8333, 0.4393], ["C", 0.0, 0.0, 0.4393], ["C", 0.1667, 0.3333, 0.4393], ["C", 0.3333, 0.6667, 0.4393], ["C", 0.3333, 0.1667, 0.4393], ["C", 0.5, 0.5, 0.4393], ["C", 0.6667, 0.8333, 0.4393], ["C", 0.5, 1.0, 0.4393], ["C", 0.6667, 0.3333, 0.4393], ["C", 0.8333, 0.6667, 0.4393], ["C", 0.8333, 0.1667, 0.4393], ["Si", 1.0, 0.5, 0.396], ["Si", 0.1667, 0.8333, 0.396], ["Si", 0.0, 0.0, 0.396], ["Si", 0.1667, 0.3333, 0.396], ["Si", 0.3333, 0.6667, 0.396], ["Si", 0.3333, 0.1667, 0.396], ["Si", 0.5, 0.5, 0.396], ["Si", 0.6667, 0.8333, 0.396], ["Si", 0.5, 1.0, 0.396], ["Si", 0.6667, 0.3333, 0.396], ["Si", 0.8333, 0.6667, 0.396], ["Si", 0.8333, 0.1667, 0.396], ["C", 0.1667, 0.6667, 0.3816], ["C", 0.3333, 0.0, 0.3816], ["C", 0.1667, 0.1667, 0.3816], ["C", 0.3333, 0.5, 0.3816], ["C", 0.5, 0.8333, 0.3816], ["C", 0.5, 0.3333, 0.3816], ["C", 0.6667, 0.6667, 0.3816], ["C", 0.8333, 0.0, 0.3816], ["C", 0.6667, 0.1667, 0.3816], ["C", 0.8333, 0.5, 0.3816], ["C", 0.0, 0.8333, 0.3816], ["C", 0.0, 0.3333, 0.3816], ["H", 0.1667, 0.6667, 0.3571], ["H", 0.3333, 0.0, 0.3571], ["H", 0.1667, 0.1667, 0.3571], ["H", 0.3333, 0.5, 0.3571], ["H", 0.5, 0.8333, 0.3571], ["H", 0.5, 0.3333, 0.3571], ["H", 0.6667, 0.6667, 0.3571], ["H", 0.8333, 0.0, 0.3571], ["H", 0.6667, 0.1667, 0.3571], ["H", 0.8333, 0.5, 0.3571], ["H", 0.0, 0.8333, 0.3571], ["H", 0.0, 0.3333, 0.3571], ["Si", 0.0023, 0.5091, 0.9985], ["Si", 0.1741, 0.8399, 0.0001], ["Si", 0.9974, 0.005, 0.0003], ["Si", 0.1678, 0.3383, 0.9995], ["Si", 0.3375, 0.675, 0.9991], ["Si", 0.3315, 0.1683, 0.9996], ["Si", 0.5008, 0.5011, 0.9998], ["Si", 0.6684, 0.8366, 0.0013], ["Si", 0.5059, 0.0058, 0.0013], ["Si", 0.6673, 0.3358, 1.0], ["Si", 0.8326, 0.6688, 0.0006], ["Si", 0.8326, 0.1729, 0.9991], ["C", 0.1694, 0.6714, 0.0141], ["C", 0.337, 0.0048, 0.0143], ["C", 0.1657, 0.1697, 0.0144], ["C", 0.3351, 0.5051, 0.0129], ["C", 0.5028, 0.8376, 0.0148], ["C", 0.4995, 0.334, 0.014], ["C", 0.6672, 0.6684, 0.0146], ["C", 0.8337, 0.0057, 0.0145], ["C", 0.6686, 0.1719, 0.015], ["C", 0.8337, 0.5031, 0.014], ["C", 0.0023, 0.8374, 0.0128], ["C", 0.0015, 0.3399, 0.0127], ["Si", 0.1671, 0.6672, 0.0572], ["Si", 0.334, 0.0008, 0.0575], ["Si", 0.1662, 0.1671, 0.0574], ["Si", 0.3335, 0.501, 0.0569], ["Si", 0.5003, 0.8339, 0.0577], ["Si", 0.4997, 0.3329, 0.0573], ["Si", 0.6666, 0.6664, 0.0576], ["Si", 0.8335, 0.0015, 0.0575], ["Si", 0.667, 0.1675, 0.0577], ["Si", 0.8332, 0.5002, 0.0573], ["Si", 0.0004, 0.8339, 0.0571], ["Si", 0.0002, 0.3346, 0.0567], ["C", 0.1667, 0.5, 0.0718], ["C", 0.3333, 0.8333, 0.0718], ["C", 0.1667, 1.0, 0.0718], ["C", 0.3333, 0.3333, 0.0718], ["C", 0.5, 0.6667, 0.0718], ["C", 0.5, 0.1667, 0.0718], ["C", 0.6667, 0.5, 0.0718], ["C", 0.8333, 0.8333, 0.0718], ["C", 0.6667, 1.0, 0.0718], ["C", 0.8333, 0.3333, 0.0718], ["C", 0.0, 0.6667, 0.0718], ["C", 0.0, 0.1667, 0.0718], ["Si", 0.1667, 0.5, 0.1151], ["Si", 0.3333, 0.8333, 0.1151], ["Si", 0.1667, 1.0, 0.1151], ["Si", 0.3333, 0.3333, 0.1151], ["Si", 0.5, 0.6667, 0.1151], ["Si", 0.5, 0.1667, 0.1151], ["Si", 0.6667, 0.5, 0.1151], ["Si", 0.8333, 0.8333, 0.1151], ["Si", 0.6667, 1.0, 0.1151], ["Si", 0.8333, 0.3333, 0.1151], ["Si", 0.0, 0.6667, 0.1151], ["Si", 0.0, 0.1667, 0.1151], ["C", 0.1667, 0.6667, 0.1295], ["C", 0.3333, 0.0, 0.1295], ["C", 0.1667, 0.1667, 0.1295], ["C", 0.3333, 0.5, 0.1295], ["C", 0.5, 0.8333, 0.1295], ["C", 0.5, 0.3333, 0.1295], ["C", 0.6667, 0.6667, 0.1295], ["C", 0.8333, 0.0, 0.1295], ["C", 0.6667, 0.1667, 0.1295], ["C", 0.8333, 0.5, 0.1295], ["C", 0.0, 0.8333, 0.1295], ["C", 0.0, 0.3333, 0.1295], ["Si", 0.1667, 0.6667, 0.1726], ["Si", 0.3333, 0.0, 0.1726], ["Si", 0.1667, 0.1667, 0.1726], ["Si", 0.3333, 0.5, 0.1726], ["Si", 0.5, 0.8333, 0.1726], ["Si", 0.5, 0.3333, 0.1726], ["Si", 0.6667, 0.6667, 0.1726], ["Si", 0.8333, 0.0, 0.1726], ["Si", 0.6667, 0.1667, 0.1726], ["Si", 0.8333, 0.5, 0.1726], ["Si", 0.0, 0.8333, 0.1726], ["Si", 0.0, 0.3333, 0.1726], ["C", 1.0, 0.5, 0.1868], ["C", 0.1667, 0.8333, 0.1868], ["C", 0.0, 0.0, 0.1868], ["C", 0.1667, 0.3333, 0.1868], ["C", 0.3333, 0.6667, 0.1868], ["C", 0.3333, 0.1667, 0.1868], ["C", 0.5, 0.5, 0.1868], ["C", 0.6667, 0.8333, 0.1868], ["C", 0.5, 1.0, 0.1868], ["C", 0.6667, 0.3333, 0.1868], ["C", 0.8333, 0.6667, 0.1868], ["C", 0.8333, 0.1667, 0.1868], ["Si", 1.0, 0.5, 0.2301], ["Si", 0.1667, 0.8333, 0.2301], ["Si", 0.0, 0.0, 0.2301], ["Si", 0.1667, 0.3333, 0.2301], ["Si", 0.3333, 0.6667, 0.2301], ["Si", 0.3333, 0.1667, 0.2301], ["Si", 0.5, 0.5, 0.2301], ["Si", 0.6667, 0.8333, 0.2301], ["Si", 0.5, 1.0, 0.2301], ["Si", 0.6667, 0.3333, 0.2301], ["Si", 0.8333, 0.6667, 0.2301], ["Si", 0.8333, 0.1667, 0.2301], ["C", 0.1667, 0.6667, 0.2445], ["C", 0.3333, 0.0, 0.2445], ["C", 0.1667, 0.1667, 0.2445], ["C", 0.3333, 0.5, 0.2445], ["C", 0.5, 0.8333, 0.2445], ["C", 0.5, 0.3333, 0.2445], ["C", 0.6667, 0.6667, 0.2445], ["C", 0.8333, 0.0, 0.2445], ["C", 0.6667, 0.1667, 0.2445], ["C", 0.8333, 0.5, 0.2445], ["C", 0.0, 0.8333, 0.2445], ["C", 0.0, 0.3333, 0.2445], ["H", 0.1667, 0.6667, 0.269], ["H", 0.3333, 0.0, 0.269], ["H", 0.1667, 0.1667, 0.269], ["H", 0.3333, 0.5, 0.269], ["H", 0.5, 0.8333, 0.269], ["H", 0.5, 0.3333, 0.269], ["H", 0.6667, 0.6667, 0.269], ["H", 0.8333, 0.0, 0.269], ["H", 0.6667, 0.1667, 0.269], ["H", 0.8333, 0.5, 0.269], ["H", 0.0, 0.8333, 0.269], ["H", 0.0, 0.3333, 0.269], ["N", 0.6626, 0.6803, 0.9096], ["Hf", 0.718, 0.3471, 0.753], ["N", 0.7978, 0.8988, 0.8673], ["Hf", 0.8049, 0.8884, 0.9294], ["O", 0.5056, 0.525, 0.662], ["O", 0.2553, 0.0093, 0.7174], ["O", 0.6602, 0.1762, 0.7832], ["Hf", 0.1735, 0.523, 0.7564], ["N", 0.4691, 0.9745, 0.6677], ["O", 0.8518, 0.0933, 0.77], ["N", 0.369, 0.5368, 0.7733], ["O", 0.0984, 0.9807, 0.8493], ["O", 0.2964, 0.6041, 0.7171], ["O", 0.5315, 0.6057, 0.84], ["Hf", 0.9569, 0.6502, 0.694], ["N", 0.8458, 0.6327, 0.8379], ["O", 0.4307, 0.9103, 0.7311], ["O", 0.3475, 0.7031, 0.9622], ["Hf", 0.8004, 0.4346, 0.8691], ["O", 0.8407, 0.4586, 0.7155], ["O", 0.1692, 0.33, 0.9619], ["O", 0.713, 0.1148, 0.8377], ["O", 0.3014, 0.2502, 0.9007], ["Hf", 0.4425, 0.2076, 0.878], ["O", 0.1371, 0.7271, 0.8417], ["O", 0.7166, 0.0075, 0.9131], ["Hf", 0.3735, 0.8573, 0.9333], ["O", 0.8321, 0.6676, 0.9617], ["O", 0.2565, 0.3001, 0.7217], ["Hf", 0.0198, 0.6992, 0.9349], ["O", 0.9891, 0.4933, 0.6652], ["O", 0.6958, 0.7239, 0.7899], ["O", 0.7073, 0.1801, 0.721], ["O", 0.8738, 0.5834, 0.9024], ["O", 0.6186, 0.4386, 0.7783], ["O", 0.857, 0.7256, 0.7237], ["O", 0.6151, 0.3516, 0.9042], ["Hf", 0.083, 0.1902, 0.7596], ["Hf", 0.1635, 0.1083, 0.6934], ["O", 0.1513, 0.7965, 0.6651], ["O", 0.5158, 0.0135, 0.9634], ["Hf", 0.6516, 0.5343, 0.8193], ["O", 0.0892, 0.3463, 0.7869], ["Hf", 0.1629, 0.1766, 0.9377], ["O", 0.1878, 0.7462, 0.9063], ["O", 0.3408, 0.0037, 0.7893], ["O", 0.0006, 0.2161, 0.8416], ["Hf", 0.937, 0.8186, 0.8676], ["Hf", 0.6546, 0.9976, 0.7458], ["O", 0.9284, 0.4267, 0.8373], ["Hf", 0.4373, 0.3979, 0.7526], ["Hf", 0.32, 0.7931, 0.6914], ["O", 0.0128, 0.9967, 0.6633], ["Hf", 0.6739, 0.1806, 0.9319], ["O", 0.3977, 0.0609, 0.845], ["O", 0.6705, 0.3365, 0.9618], ["O", 0.2823, 0.2325, 0.7781], ["O", 0.5191, 0.5447, 0.7176], ["Hf", 0.6896, 0.7047, 0.6937], ["O", 0.9886, 0.0112, 0.9618], ["N", 0.9117, 0.4462, 0.7777], ["Hf", 0.0068, 0.6279, 0.8057], ["O", 0.0286, 0.1734, 0.9007], ["O", 0.2365, 0.5015, 0.8684], ["O", 0.1702, 0.3217, 0.664], ["O", 0.6081, 0.3579, 0.8466], ["O", 0.5455, 0.893, 0.7837], ["N", 0.3431, 0.176, 0.6661], ["O", 0.0201, 0.783, 0.7749], ["O", 0.6573, 0.3017, 0.665], ["O", 0.0038, 0.5394, 0.9616], ["Hf", 0.1801, 0.2958, 0.8668], ["O", 0.0379, 0.0209, 0.7894], ["O", 0.0087, 0.0246, 0.7293], ["O", 0.6636, 0.8273, 0.6637], ["O", 0.1897, 0.8474, 0.9619], ["O", 0.8448, 0.1681, 0.6634], ["Hf", 0.8399, 0.1118, 0.8734], ["O", 0.2076, 0.6937, 0.7816], ["Hf", 0.6591, 0.5162, 0.9337], ["Hf", 0.8774, 0.8579, 0.7601], ["O", 0.3288, 0.6473, 0.6619], ["O", 0.4688, 0.0674, 0.9085], ["O", 0.4465, 0.8047, 0.8376], ["O", 0.985, 0.8649, 0.9133], ["O", 0.3105, 0.159, 0.9625], ["Hf", 0.2334, 0.8752, 0.7532], ["O", 0.8059, 0.2718, 0.894], ["O", 0.1375, 0.7117, 0.722], ["O", 0.817, 0.1792, 0.9623], ["O", 0.6783, 0.8366, 0.9645], ["N", 0.8181, 0.662, 0.665], ["Hf", 0.4966, 0.6997, 0.7997], ["O", 0.7064, 0.8562, 0.7306], ["O", 0.5119, 0.4944, 0.9628], ["O", 0.4419, 0.7834, 0.8982], ["Hf", 0.2672, 0.6984, 0.8672], ["Hf", 0.3344, 0.4784, 0.6897], ["Hf", 0.589, 0.7482, 0.8756], ["O", 0.0336, 0.3372, 0.7267], ["Hf", 0.5185, 0.0187, 0.8159], ["O", 0.521, 0.2792, 0.7304], ["Hf", 0.2301, 0.084, 0.8137], ["Hf", 0.8907, 0.3139, 0.6949], ["O", 0.3172, 0.261, 0.8419], ["Hf", 0.8846, 0.2674, 0.8042], ["Hf", 0.4918, 0.1555, 0.6913]]}, "definitions": "The barrier for holes is the channel's valence edge less the insulator's, and that for electrons is the insulator's conduction edge less the channel's. By our own rule, the glass's valence edge passes over one filled level for every 20 anions, which in oxides usually puts it 0.2 to 0.7 eV under the highest, and with nitrogen can put it further. Its conduction edge passes over up to as many empty levels that are spread over fewer than ten atoms.", "run_times": ["r²SCAN and HSE06 on the channel's crystal (8 atoms): 8 s on 16 vCPUs (Intel Xeon).", "melt, quench and vibrations of the glass with PET-MAD, 6 runs (99 atoms): 1,754 to 2,446 s each on 4 vCPUs (AMD EPYC).", "r²SCAN relaxation of the glass in the DFT code, 6 runs (99 atoms): 129 to 827 s each on 16 vCPUs (AMD EPYC, Intel Xeon).", "levels of the glass in the DFT code, once with HSE06 and twice with dielectric-dependent PBE0, 6 runs (99 atoms): 423 to 873 s each on 16 vCPUs (AMD EPYC, Intel Xeon).", "melt and quench of the insulator on the channel with PET-MAD, 10 runs (275 atoms): 788 to 2,543 s each on 16 vCPUs (AMD EPYC, Intel Xeon).", "r²SCAN relaxation of the stack in the DFT code, 10 runs (371 atoms): 254 to 537 s each on 16 vCPUs (AMD EPYC, Intel Xeon)."]}